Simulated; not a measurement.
{"formula": "Ca2FeCoB2", "space_group": "P-4m2", "property": "electric field gradients and quadrupole couplings", "method": {"name": "r²SCAN+rVV10", "program": "dft", "known_error": "In our tests on 74 crystals, none a known magnet or with a U, 83 quadrupole couplings lay typically 10% from the measured ones, but small ones can be far off, and in four salts with nearly degenerate d orbitals Fe's Mössbauer splittings were mostly 1.6 to 3 times too large."}, "notes": ["The gradients are for atoms at rest. Vzz is the tensor's principal value of largest size. A coupling is the size of eQVzz/h, for the isotope's tabulated quadrupole moment Q (Stone, IAEA, INDC(NDS)-0833, 2021).", "The gradients are those of the magnetic state, whose order, uneven filling of the orbitals or slight distortion can give a site a gradient or an asymmetry that the structure's symmetry forbids. Where it makes a site's atoms differ, the largest is given. An NQR line leaves out the hyperfine field of that order, which would split it.", "The remaining notes are on the crystal's structure and ground state.", "r²SCAN puts the magnetic metals Cr, Fe and Co too low in energy beside many of their compounds, so one that has been made can seem unstable, most of all where that element is among its competing phases.", "r²SCAN+rVV10 can give a metal moments that are too large, or that the real one lacks, and can choose the wrong order."], "caution": "Some of these results are doubtful; see the notes after them.", "structure": {"cell": {"a": 3.606, "c": 8.026}, "sites": [["Ca", "2g", 0, 0.5, 0.2889], ["Fe", "1a", 0, 0, 0], ["Co", "1b", 0.5, 0.5, 0], ["B", "2g", 0, 0.5, 0.901]], "relaxed_in": "r²SCAN+rVV10", "starting_structure": "a calculated one, made by putting other elements into a structure from the Materials Project or the Crystallography Open Database and relaxing it with the learned potential PET-OMat"}, "values": {"sites": {"Ca": {"Vzz_1e21_V_per_m2": -2.69, "asymmetry": 0.34, "isotope": "43Ca", "quadrupole_coupling_size_MHz": 2.66, "highest_NQR_line_MHz": 0.563}, "Fe": {"Vzz_1e21_V_per_m2": 6.44, "asymmetry": 0.0}, "Co": {"Vzz_1e21_V_per_m2": 4.07, "asymmetry": 0.0, "isotope": "59Co", "quadrupole_coupling_size_MHz": 41.4, "highest_NQR_line_MHz": 8.87}, "B": {"Vzz_1e21_V_per_m2": 1.2, "asymmetry": 0.26, "Vzz_axis": "along c", "isotope": "11B", "quadrupole_coupling_size_MHz": 1.18, "highest_NQR_line_MHz": 0.596}}}, "ground_state": {"method": "r²SCAN+rVV10", "program": "dft", "energy_above_hull_meV_per_atom": 67, "magnetic_order": "antiferromagnetic", "kind_of_order_is_decided_in_this_method": false}, "notes_on_the_results": {"notes": ["By Löwdin's projections, B's p orbital along the axis of Vzz holds 0.88 electrons, and the two across it 0.94 each on average. These counts move charge from anions to cations, so they compare only between sites with like neighbours, and to about 0.03 electron. In our tests an imbalance of under 0.2 electron followed the gradient poorly.", "At Ca, Fe and Co, a coarser mesh of k-points may change the gradient by up to a quarter, or by 0.04 × 10²¹ V/m² where it is small.", "The remaining notes are on the crystal's structure and ground state.", "The magnetic order is undecided, since the lowest states are too close to rank with confidence."]}, "run_times": {"this_property": ["r²SCAN+rVV10 single point with electric field gradients, 2 runs (12 atoms, spin-polarised): 81 s (392 k-points) and 98 s (900 k-points) on 16 vCPUs (Intel Xeon).", "r²SCAN+rVV10 single point (12 atoms, 392 k-points, spin-polarised): 94 s on 16 vCPUs (Intel Xeon).", "Together these used 73 vCPU-minutes."]}}